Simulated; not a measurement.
{"formula": "CeHf3O8", "space_group": "P-1", "property": "Seebeck coefficient against doping and temperature", "of": {"carriers": "holes"}, "method": {"name": "Boltzmann equation at a constant relaxation time, on r²SCAN's bands with spin–orbit coupling", "program": "The DFT code and BoltzTraP2 26.3.1", "known_error": "In our only tests with gaps over 1 eV in r²SCAN, on three oxides and TiCoSb, whose gaps reach 2.2 eV, it fell short of all 14 measured coefficients, typically by a third. Our checks add no k-points between the lines that a note describes, so a value can occasionally be off by several times what they show, above all where many bands cross near an edge, as in a supercell."}, "notes": ["Each mass is that of one parabolic band with as many holes and the same conductivity or Seebeck coefficient.", "The values without an axis are for grains of all orientations side by side. In so low a symmetry the axes are the conductivity's principal ones, which are found anew at each doping and temperature.", "While one sign of carrier conducts, the coefficient depends on how the relaxation time changes with energy, and not on its length. The second set of values has scattering in proportion to the density of states, which in doped crystals missed measurements by more, nearly always falling short, and sometimes had the wrong sign.", "Doping only moves the Fermi level in the static crystal's bands, which is crude at 10²¹ per cm³. Phonon drag and polarons are left out, and whether the crystal can be so doped or so heated isn't calculated.", "The remaining notes are on the crystal's structure and ground state.", "The gap in r²SCAN is typically 20 to 30% too narrow, by our tests."], "caution": "Some of these results are doubtful; see the notes after them.", "values": {"net_doping_per_cm3": [1e+18, 1e+19, 1e+20, 1e+21], "seebeck_coefficient_microvolt_per_K": {"300 K": [722, 523, 326, 137], "600 K": [790, 592, 393, 197], "900 K": [834, 635, 437, 241]}, "seebeck_coefficient_with_scattering_by_density_of_states_microvolt_per_K": {"300 K": [664, 466, 270, 92], "600 K": [754, 555, 357, 166], "900 K": [803, 605, 407, 212]}, "seebeck_coefficient_by_axis_microvolt_per_K": {"best conducting": {"300 K": [716, 518, 321, 131], "600 K": [787, 589, 390, 195], "900 K": [832, 634, 435, 240]}, "second": {"300 K": [727, 529, 332, 143], "600 K": [788, 590, 392, 194], "900 K": [829, 630, 432, 235]}, "third": {"300 K": [738, 540, 343, 159], "600 K": [807, 609, 410, 214], "900 K": [850, 652, 454, 257]}}, "conductivity_over_relaxation_time_1e18_per_ohm_m_s": {"300 K": [0.0068, 0.068, 0.67, 5.6], "600 K": [0.0041, 0.041, 0.41, 3.7], "900 K": [0.003, 0.03, 0.3, 2.8]}, "conductivity_over_relaxation_time_by_axis_1e18_per_ohm_m_s": {"best conducting": {"300 K": [0.013, 0.13, 1.2, 10], "600 K": [0.0074, 0.074, 0.73, 6.5], "900 K": [0.0053, 0.053, 0.53, 4.9]}, "second": {"300 K": [0.0056, 0.055, 0.55, 4.7], "600 K": [0.0035, 0.035, 0.34, 3.1], "900 K": [0.0025, 0.025, 0.25, 2.3]}, "third": {"300 K": [0.0023, 0.023, 0.22, 2.0], "600 K": [0.0016, 0.016, 0.16, 1.5], "900 K": [0.0013, 0.013, 0.12, 1.2]}}, "fermi_level_below_the_valence_band_top_eV": {"300 K": [-0.16, -0.1, -0.04, 0.03], "600 K": [-0.38, -0.26, -0.14, -0.01], "900 K": [-0.62, -0.44, -0.26, -0.07]}, "conductivity_mass_in_electron_masses": {"300 K": [4.1, 4.1, 4.2, 5.1], "600 K": [6.8, 6.8, 6.9, 7.7], "900 K": [9.3, 9.3, 9.4, 10]}, "seebeck_mass_in_electron_masses": {"300 K": [5.9, 5.9, 5.8, 5.4], "600 K": [5.0, 5.0, 4.9, 4.7], "900 K": [4.6, 4.6, 4.6, 4.5]}, "highest_power_factor_over_relaxation_time_1e10_W_per_m_K2_s": {"300 K": 11, "600 K": 14, "900 K": 16}, "doping_at_that_power_factor_per_cm3": {"300 K": 6e+20, "600 K": 1e+21, "900 K": 1e+21}, "seebeck_coefficient_at_that_power_factor_microvolt_per_K": {"300 K": 183, "600 K": 197, "900 K": 241}, "gap_of_these_bands_eV": 2.3}, "structure": {"cell": {"a": 5.239, "b": 5.429, "c": 10.404, "alpha": 89.47, "beta": 88.98, "gamma": 82.34}, "sites": [["Ce", "2i", 0.2369, 0.2131, 0.2633], ["Hf", "2i", 0.2225, 0.7101, 0.4822], ["Hf", "2i", 0.2289, 0.2222, 0.7698], ["Hf", "2i", 0.2333, 0.7095, 0.9865], ["O", "2i", 0.0119, 0.4838, 0.1216], ["O", "2i", 0.0455, 0.9601, 0.1212], ["O", "2i", 0.0505, 0.465, 0.6238], ["O", "2i", 0.065, 0.9808, 0.6203], ["O", "2i", 0.4281, 0.9067, 0.8629], ["O", "2i", 0.4434, 0.8539, 0.3464], ["O", "2i", 0.4483, 0.3687, 0.4094], ["O", "2i", 0.4683, 0.3985, 0.8906]], "relaxed_in": "r²SCAN", "starting_structure": "an ordered model of a disordered alloy, made by putting other elements into a structure from the Materials Project or the Crystallography Open Database and relaxing it with the learned potential PET-OMat"}, "ground_state": {"method": "r²SCAN", "program": "dft", "energy_above_hull_meV_per_atom": 62, "magnetic_order": "none"}, "notes_on_the_results": {"notes": ["The bands have a gap of 2.30 eV, against a gap of 2.39 eV without spin–orbit coupling. r²SCAN puts empty f bands too low and filled ones too high, so these results would be unreliable if the narrow f bands of Ce lay near a band edge, which this calculation doesn't tell.", "Within 0.3 eV of their top, the valence bands have maxima at a point near k = (−0.36, 0.14, 0.03) (2 valleys), at the zone-boundary point k = (0, 0.5, 0) (one valley, 0.03 eV lower), at a point near k = (0.17, −0.11, 0.08) (2 valleys, 0.10 eV lower), at Γ (one valley, 0.20 eV lower) and further off at other points. Here k is in the reciprocal axes of the conventional cell. Valleys with a barrier of under 15 meV between them count as one. Where two bands cross, the interpolation can make the crossing look like a valley.", "The sums count the calculated bands' states within 1.2 eV of the band edges, with BoltzTraP2's limit on the Fermi function's argument (fd._FD_XMAX) set to 60. For the second set, our script finds the mean squared velocity at each energy in bins of 0.005 meV, on up to eight randomly shifted k-meshes.", "BoltzTraP2 interpolated the bands from 777 k-points that symmetry leaves distinct, and misses further points near the edges by about 1 meV. The crystal's lattice planes lie up to 10.4 Å apart, so each k-point near a band edge was put on a line of 12 across the zone, at right angles to those planes. As a check, the sums were repeated with lines of half as many, and with a Fourier series that is smoother from one line to the next, each time with other random shifts. That changes the given tables of Seebeck coefficients and conductivities by 4% or less, with a coefficient's size taken as at least 86 μV/K and at most 500.", "The highest power factor is sought among the dopings of 10¹⁷ to 10²¹ per cm³ that give the coefficient the carriers' own sign, and leave the Fermi level within 0.5 eV of the gap. At 600 and 900 K it is still rising at one of those limits."]}, "run_times": {"this_property": ["r²SCAN+SOC single point with band energies, 9 runs (24 atoms, 40 k-points): from 2.4 min (bands at 7 k-points) to 28 min (bands at 114 k-points) on 16 vCPUs, summing to 2.0 h.", "BoltzTraP2, band interpolation and Boltzmann transport, 3 runs (24 atoms, 29 bands): from 21 s (405 irreducible k-points) to 32 s (777 irreducible k-points) on 4 vCPUs (AMD EPYC), summing to 78 s.", "BoltzTraP2, band interpolation and search for valleys (24 atoms, 29 bands, 213 irreducible k-points): 5 s on 4 vCPUs (AMD EPYC).", "Together these used 33 vCPU-hours."]}}